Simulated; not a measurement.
{"formula": "Ir2AuSn4", "space_group": "R-3m", "property": "Mössbauer parameters", "of": {"nucleus": "119Sn"}, "method": {"name": "r²SCAN", "program": "dft", "known_error": "In our tests its isomer shifts missed 27 measured ones by 0.12 mm/s on average, and its splittings were typically a quarter off, and too large for tin(II)."}, "notes": ["The parameters are for atoms at rest. Velocities are for the γ ray of 23.87 keV. The splitting has the sign of eQVzz, for the excited level's tabulated quadrupole moment Q of −132 mb (Stone, IAEA, INDC(NDS)-0833, 2021). A site's number counts its element's sites in the structure's order.", "The isomer shift is against CaSnO₃ or SnO₂, from the density at the nucleus by a straight line that is fitted to the measured shifts of 27 sites. How well it ranks similar crystals hasn't been tested.", "Spin–orbit coupling is left out, which can move the gradients at and beside Ir, Au and Sn. In our tests it moved some heavy elements' by next to nothing, and Bi's in Bi₂Se₃ by over half."], "values": {"sites": {"Sn1": {"isomer_shift_mm_per_s": 1.62, "quadrupole_splitting_mm_per_s": -0.03, "Vzz_1e21_V_per_m2": 0.41, "asymmetry": 0, "Vzz_axis": "along c (towards a neighbouring Ir)"}, "Sn2": {"isomer_shift_mm_per_s": 1.9, "quadrupole_splitting_mm_per_s": -0.94, "Vzz_1e21_V_per_m2": 11.3, "asymmetry": 0, "Vzz_axis": "along c"}}, "mean_isomer_shift_mm_per_s": 1.76}, "structure": {"cell": {"a": 4.284, "c": 28.07}, "sites": [["Ir", "6c", 0, 0, 0.0986], ["Au", "3a", 0, 0, 0], ["Sn", "6c", 0, 0, 0.1985], ["Sn", "6c", 0, 0, 0.388]], "relaxed_in": "r²SCAN", "starting_structure": "a calculated one from the Alexandria database"}, "ground_state": {"method": "r²SCAN", "program": "dft", "energy_above_hull_meV_per_atom": 9, "magnetic_order": "none"}, "notes_on_the_results": {"notes": ["By Löwdin's projections, Sn1's valence shell holds 1.36 s and 2.53 p electrons, of which the p orbital along the axis of Vzz holds 0.86 electrons, and the two across it 0.84 each on average; Sn2's valence shell holds 1.54 s and 2.62 p electrons, of which the p orbital along the axis of Vzz holds 0.80 electrons, and the two across it 0.91 each on average. These counts move charge from anions to cations, so they compare only between sites with like neighbours, and to about 0.03 electron. In our tests an imbalance of under 0.2 electron followed the gradient poorly. In a few test crystals an s electron was worth about +3.6 mm/s of shift, and a p electron −0.4."]}, "run_times": {"this_property": ["r²SCAN single point with electric field gradients (7 atoms, 3,200 k-points): 12 s on 16 vCPUs (AMD EPYC).", "r²SCAN single point with electric field gradients (7 atoms, 1,350 k-points): 20 s on 4 vCPUs (AMD EPYC).", "r²SCAN single point (7 atoms, 722 k-points): 20 s on 4 vCPUs (AMD EPYC).", "Together these used 5.9 vCPU-minutes."]}}